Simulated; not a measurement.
{"formula": "AlTa3N4", "space_group": "Pm-3m", "property": "Raman spectrum", "method": {"name": "harmonic modes at Γ, from force constants by perturbation theory in r²SCAN", "program": "The DFT code, with our own scripts for the modes and their symmetries", "known_error": "In our tests on 8 metals, half of 23 measured Raman lines were met within 2.1%, but three were 13 to 15% off; none of those crystals had an imaginary mode at Γ."}, "notes": ["The k-points can move a metal's low modes far: in our tests a denser mesh raised one by half in one metal, and made a large imaginary one real in another.", "The values leave out spin–orbit coupling."], "caution": "Some of these results are doubtful; see the notes after them.", "structure": {"cell": {"a": 4.356}, "sites": [["Al", "1a", 0, 0, 0], ["Ta", "3c", 0, 0.5, 0.5], ["N", "1b", 0.5, 0.5, 0.5], ["N", "3d", 0.5, 0, 0]], "relaxed_in": "r²SCAN", "starting_structure": "an ordered model of a disordered alloy, made by putting other elements into a structure from the Materials Project or the Crystallography Open Database and relaxing it with the learned potential PET-OMat"}, "values": {"lines_allowed_by_symmetry": 0, "strongest_line_cm-1": null, "strongest_line_percent_of_area": null, "strongest_line_efficiency_1e-9_per_cm_per_sr": null, "total_efficiency_1e-9_per_cm_per_sr": null, "lines": [], "optical_modes_by_where_symmetry_allows_them": {"infrared": "5T1u", "neither Raman nor infrared": "2T2u"}}, "ground_state": {"method": "r²SCAN", "program": "dft", "energy_above_hull_meV_per_atom": 570, "magnetic_order": "none"}, "notes_on_the_results": {"notes": ["There is no first-order Raman line. Weaker scattering by pairs of phonons isn't calculated.", "No strongest line or area counts as a value, since the structure is unstable as calculated.", "An imaginary frequency means that in r²SCAN the crystal would distort along that vibration. Moving the atoms along the vibration at 205i cm⁻¹ would lower the space group to P4mm, R3m or Amm2, or further, depending on how its components are combined.", "An imaginary mode, T1u at 205i cm⁻¹, isn't Raman-active, and so isn't among the lines.", "Its harmonic spectrum, by frozen waves, has a mode of 307i cm⁻¹ at M, so the crystal may distort at 0 K, and all of this is for the undistorted structure."]}, "run_times": {"this_property": ["r²SCAN DFPT Γ-point phonons with their ground state (8 atoms, 1,024 k-points): 1.9 min on 16 vCPUs (Intel Xeon)."]}}